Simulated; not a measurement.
{"property": "core-level binding energies and their shifts (XPS)", "surface": "bare Pd(111)", "species": "XeF2 (xenon difluoride), after a reaction on the surface. It is split into Xe (bonded to the surface's Pd) and 2 × F (bonded to the surface's Pd). Within the adsorbate 2 Xe–F bonds opened.", "structure_from": "r²SCAN+rVV10 in our DFT code relaxed it, after a search with a learned potential. That search was for the whole adsorbate and met this product on the way, so other products may lie lower, and the barrier to it wasn't calculated. In that functional it lies at -3.87 eV from the clean slab and the free adsorbate.", "series": ["Core levels of the products of the adsorption of fluorinating gases on bare Pd(111), changing the gas", "Core levels of the products of the adsorption of XeF2 on the close-packed faces of bare metals, changing the metal"], "slab": "The slab was cut from the bulk crystal, with 4 atomic layers. The lowest 2 are held at the bulk's places. Here its cell has 64 Pd, Xe and 2 F in all, on 1.05 nm², which makes 0.95 of the added species per nm².", "definition": "A binding energy is the energy that takes one electron out of that atom's core shell, with the other electrons relaxed and the nuclei held, as in the main line of an X-ray photoelectron spectrum (XPS). It counts from the Fermi level. For a shift from a gas, the clean face's work function is added. A shift is this line less the other, so that a positive one is a higher binding energy. Its initial-state part is the change in the depth of the shell's Kohn–Sham level without a hole, and its final-state part is the rest, which is negative where the hole is better screened. Satellites, multiplets and vibrations are left out.", "method": "Plane-wave PAW DFT in VASP 6.6.1, in r²SCAN, RPBE and PBEsol, all on that one structure, with a cutoff of 450 eV, real-space projectors, Gaussian smearing of 0.15 eV, a shifted 3×3 mesh, and the Coulomb kernel cut off across the vacuum. The PAW files are Pd, Xe_GW and F. Each energy is the difference of two self-consistent total energies, with and without the hole (ΔSCF). The hole is spherical and has no spin, and the rest of the core is frozen. The runs have no spin. The electron goes to the Fermi level. Our own classical correction, for a charge and its mirror image with the calculated dipole, takes out the repulsion of the hole's periodic images. Charges are Bader's, from critic2, and count the hole's own. They're only a rough guide to a shift, since a hole makes its atom's basin swell, and the border between two atoms of one element moves easily. So a species' gain of Bader electrons overstates what the hole draws from the slab, most of all where its atom is bonded to the surface. A bond here is a distance within about 0.4 Å of the sum of two covalent radii.", "scale": "The calculation gives only differences, so each functional is made to match one measured line of each element, which no shift depends on: Xe 3d5/2 at 676.7 eV in Xe gas (as given by Schippers et al., 2014); F 1s at 694.31 eV in HF gas (as given by Beach, 1985); Pd 3d5/2 at 335.08 eV from the Fermi level in palladium (as given by NIST Technical Note 1289).", "known_errors": "Our lab check was on faces of metals, clean and with atoms or small molecules. r²SCAN missed 19 measured shifts of the substrate's own top atoms by 0.07 eV on average, or 20% of their mean size (RPBE by 0.06 eV and PBEsol by 0.06 eV), and by 0.1 at most, and had the right sign in 15 of the 15 of 0.2 eV or more. It missed 34 binding energies by 0.20 eV on average, or 0.05% (RPBE by 0.26 eV and PBEsol by 0.27 eV), and by 0.7 at most. In a change of those from one species or surface to another it missed by 0.29 eV, or 23% of the changes' mean size. That met our own marks. It had no case like this one, with such a species on this sort of substrate, so these values' errors may be larger. On the molecules by which we chose the PAW files, r²SCAN's shifts differed on average from those of all-electron PySCF, whose whole core relaxes, by 0.04 eV for Xe (1%; 2 molecules; 0.05 eV in the final-state part alone), 0.03 eV for F (3%; 8 molecules; 0.01 eV in the final-state part alone) and 0.12 eV for Pd (in a shift of only 0.0; 2 molecules; 0.01 eV in the final-state part alone). In tests on Al, Cu or Ru, a line moved by 0.02 eV on average and 0.07 at most with the holes twice as far apart, at the same coverage (6 holes, in PBEsol); by 0.01 eV on average and 0.02 at most with a finer k-mesh (6 holes, in PBEsol); by 0.04 eV on average and 0.14 at most with a cutoff of 600 eV and exact projectors (6 holes, in r²SCAN). At the top of a tall species the holes' distance moved one by 0.11 eV. No thicker slab of a metal was tested. No shift of a surface species from a free molecule was checked against measurements, and such a one also has the error of the face's vacuum level. The lines are for this coverage, and include the field of the species in the other cells. In three PBEsol tests outside metals, a quarter of the coverage moved a line by 0.14 to 0.37 eV, or 14 to 27% of the species' change to the vacuum level. A line also depends on its structure: bonds 0.02 Å shorter moved one molecule's Hf 4f by 0.22 eV.", "substrate": {"about": "Its own lines are of a hole in a supercell of 64 atoms of the bulk crystal, at the slab's calculated lattice. The scales' crystals have lattices of their own, so even a pure metal's line can differ a little from the one that sets its scale.", "binding_energy_eV": {"Pd 3d5/2": {"r²SCAN": 335.09, "RPBE": 335.09, "PBEsol": 335.09}}, "clean_face's_work_function_eV": {"r²SCAN": 5.28, "RPBE": 5.08, "PBEsol": 5.4}, "work_function_with_the_species_in_r²SCAN_eV": 5.31}, "lines": [{"line": "Xe 3d5/2", "atom": "Xe1", "which_is": "Xe, bonded to Pd of the surface", "atoms_like_it_with_itself": 1, "bond_lengths_ang": {"surface Pd": [2.94]}, "height_over_the_clean_face's_outermost_heavy_atom_ang": 3.0, "binding_energy_eV": {"r²SCAN": 669.62, "RPBE": 669.67, "PBEsol": 669.47}, "shifts": [{"from": "free XeF2's Xe bonded to 2 F", "eV": {"r²SCAN": -4.72, "RPBE": -4.72, "PBEsol": -4.61}, "initial-state_part_in_r²SCAN_eV": -2.3, "final-state_part_in_r²SCAN_eV": -2.42}], "in_r²SCAN": {"bader_charge_without_and_with_the_hole_e": [0.08, 0.82], "species'_gain_of_bader_electrons_with_the_hole": 0.32, "correction_for_the_hole's_images_already_included_eV": -0.12}}, {"line": "F 1s", "atom": "F2", "which_is": "F, bonded to 3 Pd of the surface", "atoms_like_it_with_itself": 2, "bond_lengths_ang": {"surface Pd": [2.19, 2.21, 2.29]}, "height_over_the_clean_face's_outermost_heavy_atom_ang": 1.5, "binding_energy_eV": {"r²SCAN": 682.04, "RPBE": 682.08, "PBEsol": 682.17}, "shifts": [{"from": "free XeF2's F bonded to Xe", "eV": {"r²SCAN": -4.03, "RPBE": -4.12, "PBEsol": -3.89}, "initial-state_part_in_r²SCAN_eV": -0.48, "final-state_part_in_r²SCAN_eV": -3.55}], "in_r²SCAN": {"bader_charge_without_and_with_the_hole_e": [-0.63, -0.05], "species'_gain_of_bader_electrons_with_the_hole": 0.44, "correction_for_the_hole's_images_already_included_eV": -0.01}}, {"line": "Pd 3d5/2", "atom": "Pd3", "which_is": "surface Pd bonded to 9 Pd, and to F of the species", "atoms_like_it_with_itself": 6, "bond_lengths_ang": {"Pd": "2.67 to 2.85", "species F": [2.21]}, "height_over_the_clean_face's_outermost_heavy_atom_ang": 0.0, "binding_energy_eV": {"r²SCAN": 334.81, "RPBE": 334.79, "PBEsol": 334.8}, "shifts": [{"from": "the substrate's own line", "eV": {"r²SCAN": -0.28, "RPBE": -0.29, "PBEsol": -0.29}, "initial-state_part_in_r²SCAN_eV": -0.25, "final-state_part_in_r²SCAN_eV": -0.03}], "in_r²SCAN": {"bader_charge_without_and_with_the_hole_e": [0.15, 0.3], "range_of_the_like_atoms'_initial-state_shifts_from_this_one_eV": [-0.07, 0.06], "correction_for_the_hole's_images_already_included_eV": 0.0}}, {"line": "Pd 3d5/2", "atom": "Pd4", "which_is": "surface Pd bonded to 9 Pd, and to Xe of the species", "atoms_like_it_with_itself": 1, "bond_lengths_ang": {"Pd": "2.70 to 2.78", "species Xe": [2.94]}, "height_over_the_clean_face's_outermost_heavy_atom_ang": 0.0, "binding_energy_eV": {"r²SCAN": 334.91, "RPBE": 334.9, "PBEsol": 334.9}, "shifts": [{"from": "the substrate's own line", "eV": {"r²SCAN": -0.17, "RPBE": -0.19, "PBEsol": -0.19}, "initial-state_part_in_r²SCAN_eV": -0.31, "final-state_part_in_r²SCAN_eV": 0.14}], "in_r²SCAN": {"bader_charge_without_and_with_the_hole_e": [0.01, 0.19], "correction_for_the_hole's_images_already_included_eV": 0.0}}], "agreement_of_the_functionals": {"shifts_whose_sign_they_agree_on": 4, "shifts_whose_sign_they_disagree_on": 0, "their_mean_span": "0.09 eV, or 4% of the shifts' mean size"}, "clean_face's_top_atoms'_binding_energies_in_r²SCAN_eV": ["Pd bonded to 9 Pd, 0.0 Å deep: 334.83", "Pd bonded to 12 Pd, 2.2 Å deep: 335.02"], "structure": {"about": "In Å, with z along the outward normal. The atoms with lines are numbered, and the rest of the species and the slab's nearest atoms follow.", "cell_ang": [[11.004, 0.0, 0.0], [-5.502, 9.529, 0.0], [0.0, 0.0, 20.0]], "atoms": ["Xe1 0.00 0.00 0.00", "F2 1.11 3.78 -1.46", "Pd3 2.50 -0.12 -2.98", "Pd4 -0.24 -0.16 -2.92", "F 3.86 -0.98 -1.46", "Pd 1.16 2.20 -2.98", "Pd 3.90 -2.58 -2.96", "Pd -0.26 4.64 -2.97", "Pd 2.60 4.66 -2.97", "Pd 5.35 -0.10 -2.97", "Pd 1.18 0.67 -5.16", "Pd -1.57 -2.52 -2.97", "Pd -2.95 -0.14 -2.97", "Pd 2.54 -1.72 -5.23", "Pd -1.61 2.23 -2.98", "Pd 1.15 -2.55 -2.98", "Pd 3.92 0.66 -5.23", "Pd -0.21 -1.71 -5.22", "Pd -1.58 0.66 -5.22", "Pd 3.94 2.26 -3.00", "Pd -4.32 -2.51 -2.99"]}, "run_times": ["the ground state of a slab in VASP, in PBEsol and then RPBE and then r²SCAN (67 atoms): 2,227 s on 16 vCPUs (AMD EPYC).", "a core hole of a slab in VASP, in PBEsol and then RPBE and then r²SCAN, 4 runs (67 atoms): 1,621 to 2,246 s each on 16 vCPUs (AMD EPYC, Intel Xeon)."]}